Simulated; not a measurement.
{"formula": "Y3MgZn8", "space_group": "R3m", "property": "Bader charges", "method": {"name": "r²SCAN, with Bader's analysis of the density", "program": "our DFT code", "known_error": "In our tests on over 100 crystals, our DFT code's and VASP's mean charges of an element differed by 0.01 e in the median, and by about 0.3 e at most, in perchlorates, where our DFT code's match a calculation with all the electrons."}, "notes": ["A Bader charge is not an oxidation state: in a salt it's usually smaller, and in an alloy it also counts how the atoms share the space.", "Our own script averages the atoms' charges, and gives any maximum of the density on a bond between two like atoms of a non-metal or metalloid to those atoms.", "Electrons between the atoms, as in an electride, count as an atom's unless the density has a maximum there."], "structure": {"cell": {"a": 5.363, "c": 26.388}, "sites": [["Y", "3a", 0, 0, 0], ["Y", "3a", 0, 0, 0.1258], ["Y", "3a", 0, 0, 0.5062], ["Mg", "3a", 0, 0, 0.6293], ["Zn", "3a", 0, 0, 0.3154], ["Zn", "3a", 0, 0, 0.8149], ["Zn", "9b", 0.1658, 0.8342, 0.3978], ["Zn", "9b", 0.1656, 0.8344, 0.8985]], "relaxed_in": "r²SCAN", "starting_structure": "a calculated one from the Alexandria database"}, "values": {"mean_charges_e": {"Y": 1.47, "Mg": 1.48, "Zn": -0.73}, "mean_basin_volumes_Å3": {"Y": 16.8, "Mg": 7.5, "Zn": 20.2}}, "ground_state": {"method": "r²SCAN", "program": "our DFT code", "energy_above_hull_meV_per_atom": 57, "magnetic_order": "none"}, "run_times": {"this_property": ["Our DFT code, r²SCAN single point with Bader charges (12 atoms, 500 k-points): 51 s on 4 vCPUs (AMD EPYC)."]}}